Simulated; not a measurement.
{"formula": "Fr2LiH3", "space_group": "Cmcm", "property": "relaxed structure and formation energy", "method": {"name": "r²SCAN+rVV10", "program": "dft", "known_error": "On compounds with a large volume per atom in our tests, it missed measured formation enthalpies by 0.06 eV per atom and volumes by 1.7% on average."}, "notes": ["The values with spin–orbit coupling rest on a further run, with no atom moved. All the others leave it out.", "The hull is built from a list of measured and predicted phases of these elements, in the same method. Most of those were relaxed by a learned potential and then loosely by DFT, which in a few left the potential's cell as it was.", "The formation energy leaves out zero-point energy, which matters with so much hydrogen.", "A label such as H1 counts that element's sites, in the structure's order.", "The formation energy is relative to bcc Fr (a calculated form, as the solid has never been made), bcc Li and H₂ molecules.", "Our list of phases has no other structure of this formula, so none was compared.", "Nearly all the compounds of Fr from which the hull is built are copies of like elements' compounds, so a missing competing phase is likelier than usual.", "Francium has no stable isotope, so this crystal is radioactive.", "The gap in r²SCAN+rVV10 is typically 20 to 30% too narrow, by our tests."], "structure": {"cell": {"a": 14.138, "b": 6.626, "c": 6.281}, "sites": [["Fr", "8g", 0.1492, 0.2428, 0.25], ["Li", "4c", 0, 0.8284, 0.25], ["H", "4a", 0, 0, 0], ["H", "8g", 0.123, 0.7078, 0.25]], "relaxed_in": "r²SCAN+rVV10", "before_relaxation": {"source": "a guess, made by putting other elements into another crystal's structure, with its cell estimated from like compounds, by learned potentials and a fit to DFT's volumes", "space_group": "Cmcm", "cell": {"a": 14.179, "b": 6.745, "c": 6.358}, "sites": [["Fr", "8g", 0.146, 0.246, 0.25], ["Li", "4c", 0, 0.8273, 0.25], ["H", "4a", 0, 0, 0], ["H", "8g", 0.1246, 0.7039, 0.25]]}}, "values": {"formation_energy_eV_per_atom": -0.291, "energy_above_hull_meV_per_atom": 20, "band_gap_eV": 3.13, "gap_is_direct": false, "least_direct_gap_eV": 3.17, "density_g_per_cm3": 5.15, "volume_Å3_per_atom": 24.51, "magnetic_order": "none", "formation_energy_with_spin_orbit_eV_per_atom": -0.295, "band_gap_with_spin_orbit_eV": 3.11, "least_direct_gap_with_spin_orbit_eV": 3.15, "dimensions_of_bonding": 3, "is_polar": false, "nearest_neighbours_Å": {"Li–H": 1.91, "Fr–H": 3.08}, "neighbours": {"Fr": "7 H at 3.08 to 3.56 Å and 1 Li at 3.46 Å", "Li": "4 H (2 at 1.91 and 2 at 1.94 Å) [LiH₄ tetrahedron, angles 104 to 131°]", "H1": "2 Li at 1.94 Å (180° apart) and 4 Fr at 3.08 Å", "H2": "1 Li at 1.91 Å and 5 Fr at 3.10 to 3.56 Å"}, "shortest_distances_of_other_pairs_Å": {"Li–Li": 3.88}, "lowest_mixture_of_other_formulas": [{"formula": "FrH", "space_group": "Fm-3m", "share_of_atoms": 0.667, "formation_energy_eV_per_atom": -0.226, "structure_is_by_analogy": true}, {"formula": "LiH", "space_group": "Fm-3m", "share_of_atoms": 0.333, "formation_energy_eV_per_atom": -0.48, "structure_is_from": "the Materials Project"}], "energy_above_that_mixture_meV_per_atom": 20}, "notes_on_the_results": {"notes": ["DFT reaches this structure both by itself and after a learned potential has taken the relaxation's first steps. No distortion of lower symmetry was looked for, except any that an order of spins or orbitals brings, so the crystal may be unstable against one.", "Through its 4 H, Li shares corners with 2 Li (Li–H–Li 180°). That count leaves out Fr.", "The relaxed crystal is itself among the listed phases, one built by analogy with a form of Cs₂LiH₃.", "No moments survive from a start with parallel spins.", "The band gap is indirect, from a point near k = (0, 0, 0.3) to a point near k = (0.5, 0.5, 0.43). The least direct gap lies at a point near k = (0.5, 0.49, 0.46). Here k is in the reciprocal axes of the conventional cell."]}, "run_times": {"relaxation_and_ground_state": ["The learned potential PET-MAD, first guess at the structure, which DFT may not use (12 atoms): 15 s on 4 vCPUs (AMD EPYC).", "r²SCAN+rVV10 single point, 4 runs (12 atoms): from 18 s (128 k-points) to 49 s (36 k-points, spin-polarised) on 4 vCPUs, summing to 1.9 min.", "r²SCAN+rVV10 relaxation (12 atoms, 36 k-points, 9 steps): 28 s on 16 vCPUs (AMD EPYC).", "r²SCAN+rVV10 relaxation, 2 runs (12 atoms): 29 s (36 k-points, 2 steps) and 60 s (3×3×3 k-mesh, 4 steps) on 4 vCPUs (Intel Xeon).", "r²SCAN+rVV10 single point with band energies, 2 runs (12 atoms, 36 k-points): 12 s (bands at 64 k-points) and 13 s (bands at 44 k-points) on 16 vCPUs (Intel Xeon).", "r²SCAN+rVV10 single point with band energies (12 atoms, 36 k-points, bands at 24 k-points): 22 s on 4 vCPUs (Intel Xeon).", "r²SCAN+rVV10+SOC single point with band energies (12 atoms, 24 k-points, bands at 13 k-points): 19 s on 16 vCPUs (AMD EPYC).", "Together these used 35 vCPU-minutes."]}}